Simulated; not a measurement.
{"formula": "Ag3RuO3F3", "space_group": "R3", "property": "magnetic ordering temperature, exchange couplings and magnons", "method": {"name": "r²SCAN linear response, with a classical Monte Carlo", "program": "The DFT code and UppASD 6.0.2"}, "notes": ["These values belong to the calculated collinear order, which may well not be the real one, and another order would have others.", "The spins are turned slightly, with all the electrons free to relax, and the energy is mapped on E = −Σ J e·e over pairs of unit vectors, so a positive J favours parallel spins.", "The Curie–Weiss temperature is much rougher than an ordering temperature, and can have the wrong sign where couplings compete.", "A coupling's neighbours are the number of such pairs that an atom of its first site has, on average.", "The remaining notes are on the crystal's structure and ground state.", "Without a U, r²SCAN can turn an insulating oxide or halide with moments into a metal.", "r²SCAN can give a metal moments that are too large, or that the real one lacks, and can choose the wrong order."], "caution": "Some of these results are doubtful; see the notes after them.", "structure": {"cell": {"a": 5.857, "c": 13.473}, "sites": [["Ag", "3a", 0, 0, 0], ["Ag", "3a", 0, 0, 0.2274], ["Ag", "3a", 0, 0, 0.5001], ["Ru", "3a", 0, 0, 0.7648], ["O", "9b", 0.0203, 0.2797, 0.8286], ["F", "9b", 0.086, 0.7075, 0.3338]], "relaxed_in": "r²SCAN", "starting_structure": "a calculated one from the Open Quantum Materials Database"}, "values": {"curie_temperature_K": 108, "mean_field_temperature_K": 135, "curie_weiss_temperature_K": 135, "model_keeps_the_order": true, "magnon_bandwidth_meV": 47, "spin_wave_stiffness_meV_Å2": 206, "exchange_stiffness_pJ_per_m": 1.2, "mean_spins_with_what_they_induce_μB": {"Ru": 2.0}, "chief_couplings": [{"pair": "Ru–Ru", "distance_Å": 5.62, "neighbours": 6, "J_meV": 1.27}, {"pair": "Ru–Ru", "distance_Å": 5.86, "neighbours": 6, "J_meV": 3.99}, {"pair": "Ru–Ru", "distance_Å": 8.12, "neighbours": 6, "J_meV": 0.43}, {"pair": "Ru–Ru", "distance_Å": 10.01, "neighbours": 6, "J_meV": 0.17}, {"pair": "Ru–Ru", "distance_Å": 10.01, "neighbours": 6, "J_meV": -0.01}]}, "ground_state": {"method": "r²SCAN", "program": "dft", "energy_above_hull_meV_per_atom": 17, "magnetic_order": "ferromagnetic"}, "notes_on_the_results": {"notes": ["An oxide or a halide without a gap is often a false metal, whose couplings can be far from the real crystal's.", "In this calculation it is a metal. The moment on O (0.18 μB) counts as induced, and not as a spin. Induced moments are by Hirshfeld's partitioning.", "All of one atom's couplings add up to: Ru +35.0 meV. The model fades them out between 12 and 24 Å, and each sum is of the faded ones, though the chief couplings are given whole.", "In the model this order is stable against every small turn, so no spiral, canting or other order lies lower.", "The magnons are from linear spin-wave theory without anisotropy. Their stiffness is the geometric mean of three principal values that run from 120 to 270 meV Å². The higher magnons would be broadened by the electrons' spin flips.", "The response is on a k-mesh of 729 points, with a smearing of 0.1 eV.", "A metal's distant couplings converge slowly. In our test on 142 metals of up to 16 atoms, by the force theorem, a k-mesh 1.5 times as fine, with the couplings faded out by 36 Å, changed the mean-field temperature by a median 1%. It changed those stiffnesses and magnon speeds that we would give as values by a median 3%, and one in ten by over 14%, and it reversed the order's stability against small turns in 9 of the metals.", "The remaining notes are on the crystal's structure and ground state.", "The Ru ions lie on a symmetry axis and, by a rough count from the net moment, may have their d level partly filled. Uniform strains that split it led to no clearly lower state, but no run started from a Jahn–Teller distortion that alternates from ion to ion. So r²SCAN could have missed a gap that needs such a distortion, or an order of the orbitals or charges.", "The ground state leaves out spin–orbit coupling, which is strong on Ru, and can change or remove the moments, and with them the order and any gap."]}, "run_times": {"this_property": ["r²SCAN single point (10 atoms, 5×5×5 k-mesh, spin-polarised, light settings): 13 s on 4 vCPUs (AMD EPYC).", "r²SCAN single point with exchange couplings (10 atoms, 9×9×9 k-mesh, spin-polarised): 8.0 min on 8 vCPUs (Intel Xeon).", "UppASD, classical Heisenberg Monte Carlo temperature scan with the model's ground state and spin waves (1 spin and 208 couplings per cell, supercells of some thousands of spins): 2.8 min on 2 vCPUs (AMD EPYC).", "Together these used 70 vCPU-minutes."]}}